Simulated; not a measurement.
{"formula": "RbCu2Br2Cl", "space_group": "Cmcm", "property": "effective masses", "method": {"name": "r²SCAN+rVV10 without spin–orbit coupling or phonons, as the bare bands' conductivity masses, averaged over each edge's carriers at 300 K", "program": "The DFT code and BoltzTraP2 26.3.1", "known_error": "We have no test on bands as narrow as its holes', whose masses depend strongly on the functional, and whose real carriers often hop as small polarons, while in our tests the electrons' masses of 12 semiconductors were 8% off HSE06's."}, "notes": ["A carrier's mass is the harmonic mean over directions.", "The distance to the next band is the least at one k-point, among the states within 0.1 eV of the edge.", "A density-of-states mass gives the effective density of states at 300 K, and can lie under the conductivity mass where a band isn't parabolic.", "The remaining notes are on the crystal's structure and ground state.", "r²SCAN binds monovalent Cu in halides too weakly against divalent Cu and the metal, by 0.3 to 0.5 eV for each Cu atom in our tests against measurement. So it makes the real CuCl, CuBr and CuI unstable, and halides with less Cu too stable.", "r²SCAN+rVV10 puts Cu's and Ag's filled d levels too high, so such a compound's gap is typically 1 to 2 eV too narrow, and can close."], "structure": {"cell": {"a": 9.926, "b": 12.252, "c": 5.146}, "sites": [["Rb", "4c", 0, 0.2054, 0.25], ["Cu", "8e", 0.3339, 0, 0], ["Br", "8g", 0.2102, 0.8679, 0.25], ["Cl", "4c", 0, 0.6039, 0.25]], "relaxed_in": "r²SCAN+rVV10", "starting_structure": "a calculated one from the Alexandria database"}, "values": {"electron_mass_mₑ": 0.37, "electron_masses_by_direction_mₑ": {"along a": 0.35, "along b": 0.36, "along c": 0.38}, "electron_density_of_states_mass_mₑ": 0.36, "effective_density_of_conduction_states_at_300_K_per_cm3": 5.4e+18, "conduction_bottom_at": "Γ", "distance_to_the_next_conduction_band_eV": 1.4, "hole_mass_mₑ": 13, "hole_masses_by_direction_mₑ": {"along c": 6.9, "along b": 22, "along a": 24}, "hole_density_of_states_mass_mₑ": 8.8, "effective_density_of_valence_states_at_300_K_per_cm3": 6.5e+20, "valence_top_at": "Γ", "distance_to_the_next_valence_band_eV": 0.0}, "ground_state": {"method": "r²SCAN+rVV10", "program": "dft", "energy_above_hull_meV_per_atom": 28, "magnetic_order": "none"}, "run_times": {"this_property": ["r²SCAN+rVV10 single point with band energies, 5 runs (12 atoms, 32 k-points): from 6 s (bands at 42 k-points) to 14 s (bands at 119 k-points) on 16 vCPUs, summing to 46 s.", "r²SCAN+rVV10 single point with band energies (12 atoms, 32 k-points, bands at 4 k-points): 6 s on 4 vCPUs (AMD EPYC).", "BoltzTraP2, band interpolation and Boltzmann transport (12 atoms, 9 bands, 204 irreducible k-points): 16 s on 4 vCPUs (AMD EPYC).", "Together these used 14 vCPU-minutes."]}}